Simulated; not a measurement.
{"property": "hyperfine couplings of a paramagnetic defect, as ESR and ENDOR would see them", "host": "monoclinic ZrO₂", "formula": "ZrO2", "defect": "F on a site of O next to La on a site of Zr", "symbol": "F_O–La_Zr", "charge": 1, "spin_S": "1/2", "lies_on": "site 2 of O's 2 kinds (3 Zr at a mean 2.09 Å in the crystal)", "method": "Every coupling is calculated by DFT, and not measured, in the plane-wave PAW program VASP 6.6.1 (a patched build), with the tensors as in Szász, Hornos, Marsman and Gali (Phys. Rev. B 88, 075202). Each is under its method's name: the screened hybrid HSE06; DD-PBE0, an unscreened hybrid with a share of 1/ε∞ = 0.206 of exact exchange (with ε∞ from r²SCAN in our DFT code); the meta-GGA r²SCAN; or the GGA PBEsol. With less exact exchange a trapped carrier tends to spread further. The cell has 144 sites, on r²SCAN's lattice from our DFT code, with the Γ point alone, a cutoff of 400 eV and the PAW files F, La_GW, O and Zr_sv_GW. The starting structure and the spin came from an earlier search over sites, shapes and spins, in r²SCAN and HSE06 in our DFT code. HSE06 relaxed it at that spin, aiming at forces under 0.05 eV/Å. Each method was then made self-consistent at that one structure and spin, from HSE06's orbitals. The contact term includes VASP's perturbative term for the core's polarisation at F and O, which VASP finds with a GGA's potential in every method. It leaves out the frozen core's polarisation at La and Zr. No quadrupole coupling is given for La, as the field gradient there depends too much on the PAW file or on spin–orbit coupling. The calculation is scalar-relativistic, with no spin–orbit coupling, and so has no g shift and no orbital term. It has no vibrations either. Nuclear spins, moments and abundances are from EasySpin's table, after Stone (IAEA INDC(NDS)-0658 and 0650).", "lab_check": "For nuclei other than transition-metal guests' own, the method passed its check against 73 measured couplings of 45 centres: HSE06's median error in a coupling's size was 7%, with 65 within 30%. DD-PBE0's was 7%, r²SCAN's 10% and PBEsol's 19%. HSE06's median error in 16 measured quadrupole couplings' sizes was 8%, and 58 of 71 centres had the point group of their source's model. Signs weren't checked, and many of the measured values were read from abstracts or from others' tables. Another 8 measured centres have no finished calculation.", "known_error": "In tests in HSE06 on a few centres, the largest coupling of the atom with the most spin changed by up to 7% in a cell twice as large (5 centres, in SiC, AlN, Si₃N₄ and HfO₂), by up to 3% with a higher cutoff and finer grids (9 centres), and by under 1% when relaxed further (10). In the first two of those tests, weaker couplings changed by up to 11% and 6%. All of those were at the Γ point. For five more centres in smaller cells of InGaZnO₄, In₂O₃ and ZnO, three of them at a mean-value point, the higher cutoff and finer grids changed none by over 4%. In narrower gaps the spin reaches further, and the errors are larger: for Se⁺ in Si, in PBEsol, 512 sites on a mesh changed the nearest Si's coupling by about 20%, and a weaker one by over a factor of two. Each PAW file was tested on a few small radicals or free ions, against all-electron X2C in PySCF in the same functional, with the coupling's operator by our own code. Each isotope below has VASP's error in a for the worst test with s-like spin, and for the worst with pure p or d spin, whose a comes from polarisation alone, where there was such a test. Those errors are percentages of the all-electron HSE06 value, and a positive one lies on the side away from zero. With p or d spin, much of r²SCAN's and PBEsol's difference from HSE06 in a is this error in the core's treatment, so b and the atoms' spins compare the functionals more fairly. The field gradients weren't tested in that way. Quadrupole couplings of B, Zn, Ga, Ge and In may be somewhat off. Searching 61 defects again, with three times the random moves, found a lower state at 7 of their 183 stable charges (4%).", "definitions": "Couplings are for H = S·A·I, with the state's whole spin S, and include the sign of the isotope's magnetic moment. The isotropic part a is the contact term. The axial part b is half of the dipolar principal value of largest size, so an axial tensor has a + 2b along its axis and a − b across it. At g = 2, 28.0 MHz splits a line by 1 mT. Vzz is the electric field gradient's principal value of largest size, and η is |Vxx − Vyy|/|Vzz|. In the methods other than HSE06, b and Vzz are from the principal values whose axes lie nearest to HSE06's. An atom's spin is the net spin, in electrons, of all the space that is nearer to it than to any other atom, so a vacancy's is shared among its neighbours. The parts by angular momentum are those within its PAW sphere, which misses much of a diffuse orbital and can take in some of a neighbour's. Places are in Å from the defect's middle. They and the axes are in the Cartesian frame of the primitive cell below. A small v is a vacancy.", "notes": ["The search met a lower state, at this charge or another, in which the host had rearranged further or another defect had formed. That state wasn't taken as a start.", "A small a of Zr is rough, and wasn't used in finding the point group. The couplings were calculated with VASP's fine grid doubled. "], "structure_in_HSE06": {"in_words": "One F lies on a 3-fold site of O, with 2 Zr at 2.10 to 2.25 Å, 1 La at 2.32 Å and 3 O at 2.45 to 2.68 Å. One La lies on a 7-fold site of Zr, with 6 O at 2.29 to 2.44 Å and 1 F at 2.32 Å. Those two atoms are 2.32 Å apart.", "atoms_as_element_x_y_z_spin": ["F -0.60 0.92 0.36 0.00", "La 0.60 -0.92 -0.36 0.02", "Zr -2.39 1.98 0.04 0.00", "Zr 0.26 1.50 2.35 0.00", "O 1.49 -2.39 1.17 0.00", "O -1.54 -1.83 -0.76 0.48", "O 1.89 -2.43 -1.64 0.00", "O -0.18 -0.04 -2.40 0.01", "O 2.29 0.41 -1.43 0.01", "O 1.77 0.35 1.36 0.01", "O -1.50 2.56 1.95 0.00", "O -1.06 3.35 -0.68 0.00", "O -0.93 -0.06 2.93 0.00", "O 1.32 2.98 1.05 0.00", "O -3.33 0.33 1.27 0.00", "O -2.93 0.46 -1.38 0.00", "O -3.40 -2.24 -1.63 0.46"]}, "spin_on_all_atoms_by_element": {"HSE06": {"F": 0.0, "La": 0.02, "O": 1.01, "Zr": -0.03}, "DD-PBE0": {"F": 0.0, "La": 0.02, "O": 1.0, "Zr": -0.03}, "r²SCAN": {"F": 0.0, "La": 0.03, "O": 1.0, "Zr": -0.03}, "PBEsol": {"F": 0.0, "La": 0.03, "O": 0.99, "Zr": -0.02}}, "isotopes": {"¹³⁹La": {"I": "7/2", "γ/2π_MHz/T": 6.061, "Q_barn": 0.2, "natural_abundance_percent": 99.91, "tests_on_radicals": {"with pure d spin": "none", "with s-like spin": {"all_electron_a_in_HSE06_MHz": 2920, "VASP's_error_percent": {"HSE06": -8, "r²SCAN": -11, "PBEsol": -17}}, "VASP's_error_in_b_in_HSE06_percent": -2}}, "¹⁹F": {"I": "1/2", "γ/2π_MHz/T": 40.078, "natural_abundance_percent": 100.0, "tests_on_radicals": {"with s-like spin": {"all_electron_a_in_HSE06_MHz": 999, "VASP's_error_percent": {"HSE06": -1, "r²SCAN": 7, "PBEsol": 0}}, "with pure p spin": {"all_electron_a_in_HSE06_MHz": 153, "VASP's_error_percent": {"HSE06": 32, "r²SCAN": 205, "PBEsol": 59}}, "VASP's_error_in_b_in_HSE06_percent": 1}}, "¹⁷O": {"I": "5/2", "γ/2π_MHz/T": -5.774, "Q_barn": -0.0256, "natural_abundance_percent": 0.038, "tests_on_radicals": {"with s-like spin": {"all_electron_a_in_HSE06_MHz": -275, "VASP's_error_percent": {"HSE06": 3, "r²SCAN": 15, "PBEsol": 6}}, "with pure p spin": {"all_electron_a_in_HSE06_MHz": -58.8, "VASP's_error_percent": {"HSE06": 5, "r²SCAN": 69, "PBEsol": 19}}, "VASP's_error_in_b_in_HSE06_percent": 2}}, "⁹¹Zr": {"I": "5/2", "γ/2π_MHz/T": -3.975, "Q_barn": -0.176, "natural_abundance_percent": 11.22, "tests_on_radicals": {"with pure d spin": {"all_electron_a_in_HSE06_MHz": 241, "VASP's_error_percent": {"HSE06": 16, "r²SCAN": 58}}, "with s-like spin": {"all_electron_a_in_HSE06_MHz": -255, "VASP's_error_percent": {"HSE06": -12, "r²SCAN": -9, "PBEsol": -10}}, "VASP's_error_in_b_in_HSE06_percent": 0}}}, "about_the_shells": "No symmetry was imposed on the runs. The approximate point group has those of the crystal's operations that keep the nearby atoms within 0.07 Å (0.2 Å in a flexible network, if its bonds match), and the main spins and their couplings within 15%, in HSE06 or on a mesh if one was run. Spins and tensors are averaged over it, since the supercell and its k-point often have less symmetry than the defect. Where they split like nuclei by more than that, the group found is too low. A shell is the nuclei of one element that lie about as far from the defect's middle and whose principal values match within about 5% of the largest, by symmetry or by chance. Its values are their mean, and its place, neighbours and axis are those of one of them. Only the defect's own atoms, those with the most spin and the most strongly coupled are given, and none that lies nearly as close to the defect's image in the next cell. The values are for one frozen structure, whose spin can be gathered on fewer atoms than ESR finds. A real centre that hops or tunnels between like distortions shows their average, and one on another of the host's sites may differ.", "approximate_point_group": "C1", "shells": [{"nucleus": "¹³⁹La", "count": 1, "role": "the defect's own", "place_Å": "0.60 -0.92 -0.36", "from_the_nearest_atom_with_the_most_spin_Å": 2.36, "neighbours": "6 O at 2.29 to 2.44 Å and 1 F at 2.32 Å", "spin_on_each_atom": {"HSE06": 0.024, "DD-PBE0": 0.024, "r²SCAN": 0.025, "PBEsol": 0.028}, "spin_in_its_sphere_in_HSE06": {"s": 0.003, "p": 0.015, "d": 0.004, "f": 0.003}, "isotropic_a_MHz": {"HSE06": 117, "DD-PBE0": 114, "r²SCAN": 128, "PBEsol": 85.1}, "axial_b_MHz": {"HSE06": 38.8, "DD-PBE0": 39.5, "r²SCAN": 42.5, "PBEsol": 45.4}, "principal_values_in_HSE06_MHz": [194, 78.1, 77.5], "axis_of_b_in_HSE06": "0.87 0.47 0.17"}, {"nucleus": "¹⁹F", "count": 1, "role": "the defect's own", "place_Å": "-0.60 0.92 0.36", "from_the_nearest_atom_with_the_most_spin_Å": 3.11, "neighbours": "2 Zr at 2.10 to 2.25 Å and 1 La at 2.32 Å", "spin_on_each_atom": {"HSE06": 0.0, "DD-PBE0": 0.0, "r²SCAN": 0.0, "PBEsol": 0.0}, "isotropic_a_MHz": {"HSE06": -0.15, "DD-PBE0": -0.13, "r²SCAN": -0.54, "PBEsol": 0.09}, "core's_part_of_a_in_HSE06_MHz": 0.02, "axial_b_MHz": {"HSE06": 1.31, "DD-PBE0": 1.28, "r²SCAN": 1.1, "PBEsol": 1.01}, "principal_values_in_HSE06_MHz": [2.46, -2.02, -0.9], "axis_of_b_in_HSE06": "0.17 0.92 0.36"}, {"nucleus": "¹⁷O", "count": 1, "place_Å": "-3.40 -2.24 -1.63", "from_the_nearest_atom_with_the_most_spin_Å": 2.1, "neighbours": "1 O at 2.10 Å and 4 Zr at 2.22 to 2.47 Å", "spin_on_each_atom": {"HSE06": 0.46, "DD-PBE0": 0.455, "r²SCAN": 0.434, "PBEsol": 0.399}, "spin_in_its_sphere_in_HSE06": {"s": 0.012, "p": 0.393}, "isotropic_a_MHz": {"HSE06": -72.1, "DD-PBE0": -67.6, "r²SCAN": -90.7, "PBEsol": -50.0}, "core's_part_of_a_in_HSE06_MHz": 64.0, "axial_b_MHz": {"HSE06": -74.3, "DD-PBE0": -73.3, "r²SCAN": -70.0, "PBEsol": -62.1}, "principal_values_in_HSE06_MHz": [-221, 2.63, 1.72], "axis_of_b_in_HSE06": "0.89 0.06 0.46", "quadrupole_coupling_eQVzz/h_MHz": {"HSE06": -7.29, "DD-PBE0": -7.17, "r²SCAN": -6.66, "PBEsol": -5.8}, "η_in_HSE06": 0.03}, {"nucleus": "¹⁷O", "count": 1, "role": "the one with the most spin in HSE06", "place_Å": "-1.53 -1.83 -0.76", "neighbours": "2 Zr at 2.06 to 2.12 Å, 1 O at 2.10 Å and 1 La at 2.36 Å", "spin_on_each_atom": {"HSE06": 0.485, "DD-PBE0": 0.478, "r²SCAN": 0.459, "PBEsol": 0.418}, "spin_in_its_sphere_in_HSE06": {"s": 0.01, "p": 0.422}, "isotropic_a_MHz": {"HSE06": -58.3, "DD-PBE0": -53.7, "r²SCAN": -78.7, "PBEsol": -37.1}, "core's_part_of_a_in_HSE06_MHz": 68.9, "axial_b_MHz": {"HSE06": -79.9, "DD-PBE0": -78.7, "r²SCAN": -75.9, "PBEsol": -66.7}, "principal_values_in_HSE06_MHz": [-218, 22.2, 20.9], "axis_of_b_in_HSE06": "0.91 0.17 0.38", "quadrupole_coupling_eQVzz/h_MHz": {"HSE06": -8.1, "DD-PBE0": -7.93, "r²SCAN": -7.34, "PBEsol": -6.35}, "η_in_HSE06": 0.28}, {"nucleus": "⁹¹Zr", "count": 1, "place_Å": "-1.84 -1.13 -2.74", "from_the_nearest_atom_with_the_most_spin_Å": 2.12, "neighbours": "7 O at 2.02 to 2.37 Å", "spin_on_each_atom": {"HSE06": -0.015, "DD-PBE0": -0.014, "r²SCAN": -0.013, "PBEsol": -0.01}, "spin_in_its_sphere_in_HSE06": {"s": -0.002, "d": -0.011}, "isotropic_a_MHz": {"HSE06": 16.4, "DD-PBE0": 14.1, "r²SCAN": 11.9, "PBEsol": 9.74}, "axial_b_MHz": {"HSE06": -1.2, "DD-PBE0": -1.23, "r²SCAN": -1.32, "PBEsol": -1.56}, "principal_values_in_HSE06_MHz": [18.4, 16.8, 14.0], "axis_of_b_in_HSE06": "0.70 0.31 0.65", "quadrupole_coupling_eQVzz/h_MHz": {"HSE06": -45.9, "DD-PBE0": -45.8, "r²SCAN": -45.3, "PBEsol": -45.2}, "η_in_HSE06": 0.12}, {"nucleus": "⁹¹Zr", "count": 1, "place_Å": "-2.29 -3.50 0.17", "from_the_nearest_atom_with_the_most_spin_Å": 2.06, "neighbours": "7 O at 2.03 to 2.47 Å", "spin_on_each_atom": {"HSE06": -0.016, "DD-PBE0": -0.015, "r²SCAN": -0.014, "PBEsol": -0.01}, "spin_in_its_sphere_in_HSE06": {"s": -0.002, "p": -0.001, "d": -0.011}, "isotropic_a_MHz": {"HSE06": 15.2, "DD-PBE0": 14.0, "r²SCAN": 11.5, "PBEsol": 9.11}, "axial_b_MHz": {"HSE06": 0.86, "DD-PBE0": 0.81, "r²SCAN": 0.74, "PBEsol": 0.62}, "principal_values_in_HSE06_MHz": [17.0, 15.1, 13.6], "quadrupole_coupling_eQVzz/h_MHz": {"HSE06": 29.2, "DD-PBE0": 29.2, "r²SCAN": 29.2, "PBEsol": 28.4}, "η_in_HSE06": 0.59}, {"nucleus": "⁹¹Zr", "count": 1, "place_Å": "-4.07 -3.85 -3.03", "from_the_nearest_atom_with_the_most_spin_Å": 3.95, "neighbours": "7 O at 2.03 to 2.32 Å", "spin_on_each_atom": {"HSE06": 0.005, "DD-PBE0": 0.005, "r²SCAN": 0.004, "PBEsol": 0.006}, "spin_in_its_sphere_in_HSE06": {"s": 0.001, "p": 0.002, "d": 0.001}, "isotropic_a_MHz": {"HSE06": -6.41, "DD-PBE0": -6.3, "r²SCAN": -4.63, "PBEsol": -2.71}, "axial_b_MHz": {"HSE06": -3.83, "DD-PBE0": -3.89, "r²SCAN": -4.0, "PBEsol": -4.16}, "principal_values_in_HSE06_MHz": [-14.1, -2.62, -2.54], "axis_of_b_in_HSE06": "0.09 0.68 0.73", "quadrupole_coupling_eQVzz/h_MHz": {"HSE06": 25.3, "DD-PBE0": 25.1, "r²SCAN": 24.4, "PBEsol": 23.9}, "η_in_HSE06": 0.76}, {"nucleus": "¹⁷O", "count": 1, "place_Å": "2.29 0.41 -1.43", "from_the_nearest_atom_with_the_most_spin_Å": 4.48, "neighbours": "3 Zr at 2.15 to 2.25 Å and 1 La at 2.40 Å", "spin_on_each_atom": {"HSE06": 0.011, "DD-PBE0": 0.012, "r²SCAN": 0.018, "PBEsol": 0.025}, "spin_in_its_sphere_in_HSE06": {"p": 0.01}, "isotropic_a_MHz": {"HSE06": -3.15, "DD-PBE0": -3.1, "r²SCAN": -4.33, "PBEsol": -2.91}, "core's_part_of_a_in_HSE06_MHz": 1.64, "axial_b_MHz": {"HSE06": -2.0, "DD-PBE0": -2.14, "r²SCAN": -3.12, "PBEsol": -3.99}, "principal_values_in_HSE06_MHz": [-7.14, -1.16, -1.13], "axis_of_b_in_HSE06": "0.68 0.56 -0.47", "quadrupole_coupling_eQVzz/h_MHz": {"HSE06": 0.93, "DD-PBE0": 0.91, "r²SCAN": 0.8, "PBEsol": 0.72}, "η_in_HSE06": 0.46}], "agreement_between_methods": {"about": "Each is against HSE06. The overlap is 1 − Σ|s − s′|/Σ(|s| + |s′|) over all atoms, and is 1 where their spins are the same. The counts and the mean are over the shells above that have a principal value of 5 MHz or more in HSE06, and the mean is of the changes' sizes, in the principal value whose axis lies nearest to that of HSE06's largest. DD-PBE0 has nearly HSE06's share of exact exchange in this host, so their agreement is little test.", "DD-PBE0": {"overlap_of_the_atoms'_spins": 0.99, "shells_with_the_same_sign_of_a": "7 of 7", "same_strongest_shell": true, "mean_change_in_the_largest_principal_value_percent": 4}, "r²SCAN": {"overlap_of_the_atoms'_spins": 0.95, "shells_with_the_same_sign_of_a": "7 of 7", "same_strongest_shell": true, "mean_change_in_the_largest_principal_value_percent": 18}, "PBEsol": {"overlap_of_the_atoms'_spins": 0.88, "shells_with_the_same_sign_of_a": "7 of 7", "same_strongest_shell": false, "mean_change_in_the_largest_principal_value_percent": 29}}, "host_crystal": {"space_group": "P2_1/c", "primitive_cell_Å": ["5.1534 0.0000 -0.0098", "0.0000 5.2249 0.0000", "-0.8617 0.0000 5.2606"], "supercell_matrix": [[-1, -2, -1], [1, -2, 1], [-2, 1, 1]], "nearest_image_Å": 12.5}, "run_times": ["a rough start in PBEsol or PBEsol+U, an HSE06 relaxation, and the couplings in HSE06 and then in the three other methods, in VASP (144 atoms): 9,227 s on 16 vCPUs (Intel Xeon)."]}